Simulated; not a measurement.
{"formula": "Y6Pd2In", "space_group": "Immm", "property": "Bader charges", "method": {"name": "r²SCAN, with Bader's analysis of the density", "program": "our DFT code", "known_error": "In our tests on over 100 crystals, our DFT code's and VASP's mean charges of an element differed by 0.01 e in the median, and by about 0.3 e at most, in perchlorates, where our DFT code's match a calculation with all the electrons."}, "notes": ["Sites are numbered by element in the order of the structure's list, and are given only where an element's atoms differ by 0.05 e or more.", "A Bader charge is not an oxidation state: in a salt it's usually smaller, and in an alloy it also counts how the atoms share the space.", "Our own script averages the atoms' charges, and gives any maximum of the density on a bond between two like atoms of a non-metal or metalloid to those atoms.", "Electrons between the atoms, as in an electride, count as an atom's unless the density has a maximum there."], "values": {"mean_charges_e": {"Y": 1.16, "Pd": -2.29, "In": -2.39}, "charges_of_unlike_sites_e": {"Y1": 0.86, "Y2": 1.29, "Y3": 1.34, "Pd1": -2.22, "Pd2": -2.37, "In1": -2.62, "In2": -2.15}, "mean_basin_volumes_Å3": {"Y": 22.1, "Pd": 32.8, "In": 45.7}}, "structure": {"cell": {"a": 9.511, "b": 9.882, "c": 10.38}, "sites": [["Y", "8l", 0, 0.3008, 0.2345], ["Y", "8m", 0.1983, 0, 0.1717], ["Y", "8n", 0.2915, 0.3181, 0], ["Pd", "4g", 0, 0.1546, 0], ["Pd", "4i", 0, 0, 0.3662], ["In", "2b", 0, 0.5, 0.5], ["In", "2d", 0.5, 0, 0.5]], "relaxed_in": "r²SCAN", "starting_structure": "a calculated one from the Alexandria database"}, "ground_state": {"method": "r²SCAN", "program": "our DFT code", "energy_above_hull_meV_per_atom": 10, "magnetic_order": "none"}, "run_times": {"this_property": ["Our DFT code, r²SCAN single point with Bader charges (18 atoms, 192 k-points): 32 s on 16 vCPUs (Intel Xeon)."]}}